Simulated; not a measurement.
{"formula": "HfTe3O8", "space_group": "Ia-3", "property": "Bader charges", "method": {"name": "r²SCAN, with Bader's analysis of the density", "program": "our DFT code", "known_error": "In our tests on over 100 crystals, our DFT code's and VASP's mean charges of an element differed by 0.01 e in the median, and by about 0.3 e at most, in perchlorates, where our DFT code's match a calculation with all the electrons."}, "notes": ["A Bader charge is not an oxidation state: in a salt it's usually smaller, and in an alloy it also counts how the atoms share the space.", "Our own script averages the atoms' charges, and gives any maximum of the density on a bond between two like atoms of a non-metal or metalloid to those atoms.", "The values leave out spin–orbit coupling.", "The remaining notes are on the crystal's structure and ground state.", "The gap in r²SCAN is typically 20 to 30% too narrow, by our tests.", "With spin–orbit coupling a gap in r²SCAN is usually too narrow, so it needn't be nearer the real one than the gap without."], "caution": "The crystal's structure or ground state is in some doubt; see the notes after the results.", "values": {"mean_charges_e": {"Hf": 2.79, "Te": 2.44, "O": -1.26}, "mean_basin_volumes_Å3": {"Hf": 9.8, "Te": 18.2, "O": 14.8}}, "structure": {"cell": {"a": 11.356}, "sites": [["Hf", "8a", 0, 0, 0], ["Te", "24d", 0.203, 0, 0.25], ["O", "16c", 0.1671, 0.1671, 0.1671], ["O", "48e", 0.0635, 0.139, 0.5989]], "relaxed_in": "r²SCAN", "starting_structure": "a measured one from the Crystallography Open Database"}, "ground_state": {"method": "r²SCAN", "program": "our DFT code", "energy_above_hull_meV_per_atom": 0, "magnetic_order": "none"}, "notes_on_the_results": {"notes": ["The remaining notes are on the crystal's structure and ground state.", "The ground state's band edges weren't searched for again with spin–orbit coupling, so its gap with that may be too wide."]}, "run_times": {"this_property": ["Our DFT code, r²SCAN single point with Bader charges (48 atoms, 4×4×4 k-mesh): 38 s on 16 vCPUs (Intel Xeon)."]}}